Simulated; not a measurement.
{"pair": "Zn–Zr", "atomic_numbers": [30, 40], "series": ["Short-range repulsion between Zn and another atom", "Short-range repulsion between Zr and another atom"], "about": "The energy of two neutral atoms as they're pushed together, over that of the separate atoms in the same method. It sets how an ion scatters and slows in plasma etching, sputtering and implantation. Each value is that of the lowest electronic state found with the nuclei at rest. A real collision can be too fast to stay in that state, and can eject electrons, and in a solid the neighbours change the last few eV.", "method": "All-electron calculations in PySCF, spin-unrestricted, with scalar relativity (spin-free X2C), Gaussian nuclei, density fitting and no spin–orbit coupling. The basis is Dyall's uncontracted all-electron triple-zeta one, to which we added even-tempered diffuse functions, and d and f functions in its gaps. It has no counterpoise correction. Of the functionals, r²SCAN is the main one, and only ωB97M-V has a term for dispersion.", "search": "At each distance r²SCAN searched the spins and the numbers of filled σ, π, δ and φ orbitals, in the like double-zeta basis, with real orbitals and the symmetry C2v. It moved one electron at a time, tried the neighbouring distances' configurations and orbitals, and tried opposite spins on the two atoms. The other methods ranked up to twelve of its configurations within 2 eV of its lowest, in that basis. Its own lowest few and each of theirs were then run in the triple-zeta basis, where each method gives its lowest. They all start from r²SCAN's orbitals, so they can miss a state that it puts higher or lacks, as where Hartree–Fock would part the two spins further, or slide into another of the same symmetry. No solution's stability was tested, so one may be a saddle point, and too high. For each free atom, up to eight within 2 eV were run in every method. A d-block atom was also run from every high-spin filling of its s and d orbitals, and of their hybrids. Under about 100 eV, Hartree–Fock then made a like search of its own for the pair, and gives the lower of its two results. MP2 and CCSD(T) weren't run on that search's states.", "correlated_methods": "CCSD(T) is unrestricted MP2 in the triple-zeta basis, plus the difference between CCSD(T) and MP2 in the double-zeta one, without its highest empty orbitals. For the pair it's the lowest over the configurations that are lowest in r²SCAN, ωB97M-V or MP2. A run with an amplitude over 0.6 has broken down, and isn't counted, for the pair or for an atom. CCSD(T) also needs the same Hartree–Fock determinant in both bases. So under 100 eV it isn't given where a jump in the difference between their MP2 correlation energies suggests otherwise, as at about 0.2% of points. MP2 and CCSD(T) correlate the outer 24 of the 70 electrons, and are given only at distances where a gap still lies between those and the rest. In MP2 tests of four heavy pairs that freeze shallow shells, that raised the repulsion by up to 4% at 20 to 110 eV, and by up to 16% at a few eV.", "formulas": "ZBL, Kr–C and Molière aren't calculations of this pair. They're the general screened Coulomb formulas that simulators of sputtering and implantation use, with the last two on Firsov's screening length, as in SDTrimSP's manual (Mutzke et al., report IPP 2019-02).", "numerical_checks": "A sample of 89 pairs was searched again, about twice as widely. Atoms with open d shells are the hardest to search, and there is one such atom in 39 of those pairs, and two in 14. Of the sample's 1845 distances, the second search was over 0.05 eV lower at 5 (at worst by 0.08 eV, for Mg–La at 2.2 Å, or 4% of its energy of 2.11 eV), and the first at 4 (at worst by 0.12 eV, for Br–Zr at 2 Å, or 7.1% of its energy of -1.67 eV). At 24 test geometries of 12 pairs, a much finer grid, exact integrals on the same density, and dropping fewer nearly dependent functions each moved r²SCAN's repulsion by at most 0.004 eV, and at most 0.7%.", "lab_check": "This sort of pair hasn't been checked against measurements, which we have only for pairs of noble gases. Pairs of noble gases missed our check against 26 curves of 14 pairs, which were fitted to the scattering of fast beams between 1954 and 1974, and mostly come from one review (Leonas, Sov. Phys. Usp. 15, 266 (1973)). At the middles of those curves, from 0.4 to 78 eV, r²SCAN's closest approach is off by a mean 5.4% (the mark was 5%, the signed mean is +3.7% and the worst 13%), CCSD(T)'s by 5.4% and the ZBL formula's by 9.7%. In its changes between pairs, of a mean 0.61 Å, r²SCAN is off by 21% (the mark was a third), with the right sign in 219 of the 222 over 0.1 Å.", "doubts": ["CCSD(T) puts the free Zr atom's configuration that is lowest in r²SCAN 0.7 eV over another. So the two methods' curves end in unlike atoms, and r²SCAN's last few eV are less sure, as are the formulas' errors against them.", "Some of these results are doubtful; see the notes after them."], "free_atoms_in_r²SCAN": {"Zn": {"spin": 0, "highest_filled_level_eV": -6.22}, "Zr": {"spin": 4, "highest_filled_level_eV": -3.19, "spin_in_other_methods": {"LDA": 2, "ωB97M-V": 2, "Hartree–Fock": 2, "MP2": 2, "CCSD(T)": 2}}}, "energies_eV": [{"distance_Å": 0.3, "r²SCAN": 7744.1, "LDA": 7726.0, "PBE0": 7739.3, "ωB97M-V": 7744.3, "Hartree–Fock": 7748.0, "ZBL": 7849.3, "Kr–C": 7700.8, "Molière": 8037.8}, {"distance_Å": 0.35, "r²SCAN": 5201.4, "LDA": 5187.2, "PBE0": 5198.6, "ωB97M-V": 5202.4, "Hartree–Fock": 5207.2, "ZBL": 5293.5, "Kr–C": 5209.0, "Molière": 5667.9}, {"distance_Å": 0.4, "r²SCAN": 3622.9, "LDA": 3610.3, "PBE0": 3620.8, "ωB97M-V": 3624.2, "Hartree–Fock": 3629.9, "MP2": 3627.2, "CCSD(T)": 3627.8, "ZBL": 3692.6, "Kr–C": 3635.4, "Molière": 4125.3}, {"distance_Å": 0.45, "r²SCAN": 2578.2, "LDA": 2567.7, "PBE0": 2575.9, "ωB97M-V": 2579.0, "Hartree–Fock": 2581.8, "MP2": 2581.2, "CCSD(T)": 2581.2, "ZBL": 2646.8, "Kr–C": 2601.8, "Molière": 3071.5}, {"distance_Å": 0.5, "r²SCAN": 1890.2, "LDA": 1881.6, "PBE0": 1888.4, "ωB97M-V": 1891.0, "Hartree–Fock": 1893.1, "MP2": 1892.6, "CCSD(T)": 1892.6, "ZBL": 1939.8, "Kr–C": 1901.3, "Molière": 2325.6}, {"distance_Å": 0.6, "r²SCAN": 1046.2, "LDA": 1040.4, "PBE0": 1045.4, "ωB97M-V": 1047.4, "Hartree–Fock": 1048.8, "MP2": 1046.9, "CCSD(T)": 1047.4, "ZBL": 1097.4, "Kr–C": 1067.7, "Molière": 1381.2}, {"distance_Å": 0.7, "r²SCAN": 571.3, "LDA": 567.5, "PBE0": 570.9, "ωB97M-V": 572.4, "Hartree–Fock": 572.3, "MP2": 570.7, "CCSD(T)": 571.2, "ZBL": 654.2, "Kr–C": 631.8, "Molière": 847.4}, {"distance_Å": 0.8, "r²SCAN": 331.1, "LDA": 328.2, "PBE0": 330.9, "ωB97M-V": 332.1, "Hartree–Fock": 332.2, "MP2": 330.3, "CCSD(T)": 330.9, "ZBL": 405.4, "Kr–C": 388.7, "Molière": 531.5}, {"distance_Å": 0.9, "r²SCAN": 202.5, "LDA": 200.2, "PBE0": 202.5, "ωB97M-V": 203.5, "Hartree–Fock": 204.2, "MP2": 201.9, "CCSD(T)": 202.6, "ZBL": 259.0, "Kr–C": 246.2, "Molière": 338.9}, {"distance_Å": 1.0, "r²SCAN": 128.5, "LDA": 126.4, "PBE0": 128.6, "ωB97M-V": 129.4, "Hartree–Fock": 130.8, "MP2": 128.0, "CCSD(T)": 128.9, "ZBL": 169.6, "Kr–C": 159.4, "Molière": 218.8}, {"distance_Å": 1.1, "r²SCAN": 83.22, "LDA": 81.26, "PBE0": 83.39, "ωB97M-V": 84.09, "Hartree–Fock": 86.02, "MP2": 82.7, "CCSD(T)": 83.83, "ZBL": 113.4, "Kr–C": 105.0, "Molière": 142.7}, {"distance_Å": 1.2, "r²SCAN": 54.52, "LDA": 52.71, "PBE0": 54.74, "ωB97M-V": 55.37, "Hartree–Fock": 57.58, "MP2": 54.11, "CCSD(T)": 55.28, "ZBL": 77.32, "Kr–C": 70.06, "Molière": 93.88}, {"distance_Å": 1.3, "r²SCAN": 36.14, "LDA": 34.49, "PBE0": 36.39, "ωB97M-V": 36.96, "Hartree–Fock": 39.25, "MP2": 35.7, "CCSD(T)": 37.0, "ZBL": 53.6, "Kr–C": 47.23, "Molière": 62.18}, {"distance_Å": 1.4, "r²SCAN": 24.21, "LDA": 22.71, "PBE0": 24.57, "ωB97M-V": 25.01, "Hartree–Fock": 27.21, "MP2": 23.8, "CCSD(T)": 24.94, "ZBL": 37.75, "Kr–C": 32.09, "Molière": 41.43}, {"distance_Å": 1.5, "r²SCAN": 16.3, "LDA": 14.99, "PBE0": 16.71, "ωB97M-V": 17.11, "Hartree–Fock": 19.11, "MP2": 16.13, "CCSD(T)": 17.07, "ZBL": 26.97, "Kr–C": 21.95, "Molière": 27.75}, {"distance_Å": 1.6, "r²SCAN": 10.98, "LDA": 9.825, "PBE0": 11.36, "ωB97M-V": 11.89, "Hartree–Fock": 13.62, "MP2": 11.11, "CCSD(T)": 11.89, "ZBL": 19.52, "Kr–C": 15.1, "Molière": 18.66}, {"distance_Å": 1.8, "r²SCAN": 4.817, "LDA": 3.868, "PBE0": 5.106, "ωB97M-V": 5.668, "Hartree–Fock": 7.044, "MP2": 5.43, "CCSD(T)": 5.802, "ZBL": 10.59, "Kr–C": 7.239, "Molière": 8.542}, {"distance_Å": 2.0, "r²SCAN": 1.805, "LDA": 1.026, "PBE0": 2.009, "ωB97M-V": 2.56, "Hartree–Fock": 3.586, "MP2": 2.393, "CCSD(T)": 2.68, "ZBL": 5.978, "Kr–C": 3.518, "Molière": 3.958}, {"distance_Å": 2.2, "r²SCAN": 0.334, "LDA": -0.298, "PBE0": 0.478, "ωB97M-V": 1.02, "Hartree–Fock": 1.734, "MP2": 0.903, "CCSD(T)": 1.122, "ZBL": 3.481, "Kr–C": 1.728, "Molière": 1.853}, {"distance_Å": 2.4, "r²SCAN": -0.341, "LDA": -0.838, "PBE0": -0.231, "ωB97M-V": 0.306, "Hartree–Fock": 0.778, "MP2": 0.238, "CCSD(T)": 0.409, "ZBL": 2.077, "Kr–C": 0.856, "Molière": 0.874}, {"distance_Å": 2.6, "r²SCAN": -0.598, "LDA": -0.977, "PBE0": -0.506, "ωB97M-V": 0.031, "Hartree–Fock": 0.317, "MP2": -0.008, "CCSD(T)": 0.146, "ZBL": 1.263, "Kr–C": 0.427, "Molière": 0.416}], "closest_approach": {"about": "The turning point of a head-on collision with that energy in the centre-of-mass frame, by interpolating each method's energies.", "values": [{"energy_eV": 1, "distance_Å": {"r²SCAN": 2.091, "LDA": 2.003, "PBE0": 2.114, "ωB97M-V": 2.204, "Hartree–Fock": 2.339, "MP2": 2.181, "CCSD(T)": 2.224, "ZBL": 2.696, "Kr–C": 2.356, "Molière": 2.364}, "formulas'_errors_in_%_of_r²SCAN's_distance": {"ZBL": 29.0, "Kr–C": 12.7, "Molière": 13.1}, "of_the_methods_but_Hartree–Fock": {"spread_in_%_of_r²SCAN's_distance": 10.6, "against_ZBL": "all stop the atoms closer together"}}, {"energy_eV": 3, "distance_Å": {"r²SCAN": 1.903, "LDA": 1.847, "PBE0": 1.92, "ωB97M-V": 1.962, "Hartree–Fock": 2.051, "MP2": 1.948, "CCSD(T)": 1.972, "ZBL": 2.257, "Kr–C": 2.045, "Molière": 2.073}, "formulas'_errors_in_%_of_r²SCAN's_distance": {"ZBL": 18.6, "Kr–C": 7.4, "Molière": 8.9}, "of_the_methods_but_Hartree–Fock": {"spread_in_%_of_r²SCAN's_distance": 6.6, "against_ZBL": "all stop the atoms closer together"}}, {"energy_eV": 10, "distance_Å": {"r²SCAN": 1.623, "LDA": 1.596, "PBE0": 1.633, "ωB97M-V": 1.647, "Hartree–Fock": 1.693, "MP2": 1.629, "CCSD(T)": 1.648, "ZBL": 1.82, "Kr–C": 1.712, "Molière": 1.759}, "formulas'_errors_in_%_of_r²SCAN's_distance": {"ZBL": 12.1, "Kr–C": 5.4, "Molière": 8.4}, "of_the_methods_but_Hartree–Fock": {"spread_in_%_of_r²SCAN's_distance": 3.2, "against_ZBL": "all stop the atoms closer together"}}, {"energy_eV": 30, "distance_Å": {"r²SCAN": 1.346, "LDA": 1.333, "PBE0": 1.349, "ωB97M-V": 1.353, "Hartree–Fock": 1.373, "MP2": 1.342, "CCSD(T)": 1.353, "ZBL": 1.468, "Kr–C": 1.418, "Molière": 1.48}, "formulas'_errors_in_%_of_r²SCAN's_distance": {"ZBL": 9.0, "Kr–C": 5.3, "Molière": 10.0}, "of_the_methods_but_Hartree–Fock": {"spread_in_%_of_r²SCAN's_distance": 1.5, "against_ZBL": "all stop the atoms closer together"}}, {"energy_eV": 100, "distance_Å": {"r²SCAN": 1.057, "LDA": 1.053, "PBE0": 1.058, "ωB97M-V": 1.059, "Hartree–Fock": 1.064, "MP2": 1.056, "CCSD(T)": 1.059, "ZBL": 1.132, "Kr–C": 1.112, "Molière": 1.185}, "formulas'_errors_in_%_of_r²SCAN's_distance": {"ZBL": 7.1, "Kr–C": 5.2, "Molière": 12.1}, "of_the_methods_but_Hartree–Fock": {"spread_in_%_of_r²SCAN's_distance": 0.6, "against_ZBL": "all stop the atoms closer together"}}, {"energy_eV": 300, "distance_Å": {"r²SCAN": 0.819, "LDA": 0.818, "PBE0": 0.819, "ωB97M-V": 0.82, "Hartree–Fock": 0.82, "MP2": 0.819, "CCSD(T)": 0.819, "ZBL": 0.867, "Kr–C": 0.856, "Molière": 0.928}, "formulas'_errors_in_%_of_r²SCAN's_distance": {"ZBL": 5.8, "Kr–C": 4.5, "Molière": 13.2}, "of_the_methods_but_Hartree–Fock": {"spread_in_%_of_r²SCAN's_distance": 0.3, "against_ZBL": "all stop the atoms closer together"}}, {"energy_eV": 1000, "distance_Å": {"r²SCAN": 0.608, "LDA": 0.607, "PBE0": 0.607, "ωB97M-V": 0.608, "Hartree–Fock": 0.608, "MP2": 0.608, "CCSD(T)": 0.608, "ZBL": 0.617, "Kr–C": 0.612, "Molière": 0.666}, "formulas'_errors_in_%_of_r²SCAN's_distance": {"ZBL": 1.6, "Kr–C": 0.7, "Molière": 9.5}, "of_the_methods_but_Hartree–Fock": {"spread_in_%_of_r²SCAN's_distance": 0.2, "against_ZBL": "all stop the atoms closer together"}}, {"energy_eV": 3000, "distance_Å": {"r²SCAN": 0.4272, "LDA": 0.4267, "PBE0": 0.4271, "ωB97M-V": 0.4273, "Hartree–Fock": 0.4275, "MP2": 0.4273, "CCSD(T)": 0.4273, "ZBL": 0.4308, "Kr–C": 0.4283, "Molière": 0.4541}, "formulas'_errors_in_%_of_r²SCAN's_distance": {"ZBL": 0.8, "Kr–C": 0.2, "Molière": 6.3}, "of_the_methods_but_Hartree–Fock": {"spread_in_%_of_r²SCAN's_distance": 0.1, "against_ZBL": "all stop the atoms closer together"}}]}, "momentum_transfer_cross_section": {"about": "The classical scattering integral of 1 − cos θ over the impact area, at that energy in the centre-of-mass frame, by our own quadrature. A calculated curve counts only where it's positive, so the pair's attraction is left out. The nuclear stopping is the energy that the moving atom loses to one at rest, integrated over the impact area, and so is that area times half its loss in a head-on collision. It's for the elements' mean masses, and leaves out electronic stopping.", "values": [{"energy_eV": 100, "area_Å²": {"r²SCAN": 4.09, "LDA": 4.05, "PBE0": 4.09, "ωB97M-V": 4.1, "Hartree–Fock": 4.16, "MP2": 4.07, "CCSD(T)": 4.1, "ZBL": 4.71, "Kr–C": 4.52, "Molière": 5.05}, "formulas'_errors_in_%_of_r²SCAN's_area": {"ZBL": 15.2, "Kr–C": 10.4, "Molière": 23.5}, "nuclear_stopping": {"Zn on Zr": {"energy_in_the_laboratory_eV": 172, "eV_Å²": {"r²SCAN": 342.0, "ZBL": 393.0}}, "Zr on Zn": {"energy_in_the_laboratory_eV": 240, "eV_Å²": {"r²SCAN": 477.0, "ZBL": 549.0}}}}, {"energy_eV": 300, "area_Å²": {"r²SCAN": 2.51, "LDA": 2.5, "PBE0": 2.51, "ωB97M-V": 2.51, "Hartree–Fock": 2.52, "MP2": 2.5, "CCSD(T)": 2.51, "ZBL": 2.83, "Kr–C": 2.76, "Molière": 3.2}, "formulas'_errors_in_%_of_r²SCAN's_area": {"ZBL": 12.8, "Kr–C": 10.0, "Molière": 27.6}, "nuclear_stopping": {"Zn on Zr": {"energy_in_the_laboratory_eV": 515, "eV_Å²": {"r²SCAN": 629.0, "ZBL": 710.0}}, "Zr on Zn": {"energy_in_the_laboratory_eV": 719, "eV_Å²": {"r²SCAN": 878.0, "ZBL": 990.0}}}}, {"energy_eV": 1000, "area_Å²": {"r²SCAN": 1.4, "LDA": 1.39, "PBE0": 1.4, "ωB97M-V": 1.4, "Hartree–Fock": 1.4, "MP2": 1.4, "CCSD(T)": 1.4, "ZBL": 1.5, "Kr–C": 1.47, "Molière": 1.74}, "formulas'_errors_in_%_of_r²SCAN's_area": {"ZBL": 7.1, "Kr–C": 5.2, "Molière": 24.8}, "nuclear_stopping": {"Zn on Zr": {"energy_in_the_laboratory_eV": 1717, "eV_Å²": {"r²SCAN": 1170.0, "ZBL": 1250.0}}, "Zr on Zn": {"energy_in_the_laboratory_eV": 2395, "eV_Å²": {"r²SCAN": 1630.0, "ZBL": 1740.0}}}}, {"energy_eV": 3000, "area_Å²": {"r²SCAN": 0.747, "LDA": 0.745, "PBE0": 0.746, "ωB97M-V": 0.747, "Hartree–Fock": 0.747, "MP2": 0.747, "CCSD(T)": 0.747, "ZBL": 0.761, "Kr–C": 0.752, "Molière": 0.872}, "formulas'_errors_in_%_of_r²SCAN's_area": {"ZBL": 1.9, "Kr–C": 0.6, "Molière": 16.7}, "nuclear_stopping": {"Zn on Zr": {"energy_in_the_laboratory_eV": 5150, "eV_Å²": {"r²SCAN": 1870.0, "ZBL": 1910.0}}, "Zr on Zn": {"energy_in_the_laboratory_eV": 7186, "eV_Å²": {"r²SCAN": 2610.0, "ZBL": 2660.0}}}}]}, "electronic_states": {"about": "In r²SCAN. The screening is the energy as a share of the bare nuclei's repulsion. The spin is the excess of electrons with one spin over those with the other, or 2S. Where S² is well over S(S + 1), the determinant mixes several spin states, and its spin needn't be the true ground state's. Other methods' spins are given where their lowest configuration's differs. A dipole is positive if the second atom's end is. The next configuration's energy is over the lowest's, and is given only where one that was run lies within 1 eV. It has to differ in its numbers of σ, π, δ or φ electrons, or of doubly filled orbitals.", "values": [{"distance_Å": 0.3, "screening": 0.134, "electrons": "28 σ, 30 π, 12 δ", "spin": 2, "S²": 2.0, "highest_filled_level_eV": -3.56, "dipole_D": 2.23, "next_configuration_eV": 0.44, "starts_tried": 9}, {"distance_Å": 0.35, "screening": 0.105, "electrons": "28 σ, 30 π, 12 δ", "spin": 2, "S²": 2.01, "highest_filled_level_eV": -3.94, "dipole_D": 2.49, "starts_tried": 10}, {"distance_Å": 0.4, "screening": 0.0839, "electrons": "28 σ, 30 π, 12 δ", "spin": 2, "S²": 2.01, "highest_filled_level_eV": -2.29, "dipole_D": 2.81, "next_configuration_eV": 0.21, "starts_tried": 12}, {"distance_Å": 0.45, "screening": 0.0671, "electrons": "28 σ, 30 π, 12 δ", "spin": 2, "S²": 2.01, "highest_filled_level_eV": -3.65, "dipole_D": 3.94, "starts_tried": 12}, {"distance_Å": 0.5, "screening": 0.0547, "electrons": "28 σ, 30 π, 12 δ", "spin": 2, "S²": 2.02, "highest_filled_level_eV": -4.24, "dipole_D": 3.24, "starts_tried": 21}, {"distance_Å": 0.6, "screening": 0.0363, "electrons": "30 σ, 30 π, 10 δ", "spin": 4, "S²": 6.03, "highest_filled_level_eV": -4.36, "dipole_D": 4.38, "starts_tried": 18}, {"distance_Å": 0.7, "screening": 0.0231, "electrons": "30 σ, 30 π, 10 δ", "spin": 4, "S²": 6.03, "highest_filled_level_eV": -3.99, "dipole_D": 4.2, "starts_tried": 19}, {"distance_Å": 0.8, "screening": 0.0153, "electrons": "30 σ, 30 π, 10 δ", "spin": 4, "S²": 6.03, "highest_filled_level_eV": -3.77, "dipole_D": 4.65, "starts_tried": 18}, {"distance_Å": 0.9, "screening": 0.0105, "electrons": "30 σ, 30 π, 10 δ", "spin": 4, "S²": 6.03, "highest_filled_level_eV": -3.73, "dipole_D": 5.05, "next_configuration_eV": 0.93, "starts_tried": 18}, {"distance_Å": 1.0, "screening": 0.00744, "electrons": "30 σ, 30 π, 10 δ", "spin": 4, "S²": 6.03, "highest_filled_level_eV": -3.66, "dipole_D": 5.3, "next_configuration_eV": 0.77, "starts_tried": 18}, {"distance_Å": 1.1, "screening": 0.0053, "electrons": "30 σ, 30 π, 10 δ", "spin": 4, "S²": 6.03, "highest_filled_level_eV": -3.54, "dipole_D": 5.37, "next_configuration_eV": 0.54, "starts_tried": 18}, {"distance_Å": 1.2, "screening": 0.00379, "electrons": "30 σ, 30 π, 10 δ", "spin": 4, "S²": 6.04, "highest_filled_level_eV": -3.37, "dipole_D": 5.29, "next_configuration_eV": 0.29, "starts_tried": 24}, {"distance_Å": 1.3, "screening": 0.00272, "electrons": "30 σ, 30 π, 10 δ", "spin": 4, "S²": 6.03, "highest_filled_level_eV": -3.47, "dipole_D": 4.45, "spin_in_other_methods": {"MP2": 0}, "next_configuration_eV": 0.08, "starts_tried": 23}, {"distance_Å": 1.4, "screening": 0.00196, "electrons": "31 σ, 30 π, 9 δ", "spin": 4, "S²": 6.01, "highest_filled_level_eV": -3.66, "dipole_D": 3.33, "spin_in_other_methods": {"LDA": 2, "ωB97M-V": 2, "MP2": 0, "CCSD(T)": 0}, "next_configuration_eV": 0.01, "starts_tried": 25}, {"distance_Å": 1.5, "screening": 0.00142, "electrons": "31 σ, 30 π, 9 δ", "spin": 4, "S²": 6.01, "highest_filled_level_eV": -3.83, "dipole_D": 2.41, "spin_in_other_methods": {"LDA": 0, "ωB97M-V": 0, "MP2": 0, "CCSD(T)": 0}, "next_configuration_eV": 0.09, "starts_tried": 25}, {"distance_Å": 1.6, "screening": 0.00102, "electrons": "31 σ, 30 π, 9 δ", "spin": 4, "S²": 6.01, "highest_filled_level_eV": -3.81, "dipole_D": 2.38, "spin_in_other_methods": {"ωB97M-V": 0, "MP2": 0, "CCSD(T)": 0}, "next_configuration_eV": 0.23, "starts_tried": 24}, {"distance_Å": 1.8, "screening": 0.000502, "electrons": "31 σ, 30 π, 9 δ", "spin": 4, "S²": 6.01, "highest_filled_level_eV": -3.8, "dipole_D": 1.99, "next_configuration_eV": 0.45, "starts_tried": 19}, {"distance_Å": 2.0, "screening": 0.000209, "electrons": "31 σ, 30 π, 9 δ", "spin": 4, "S²": 6.01, "highest_filled_level_eV": -3.77, "dipole_D": 1.38, "next_configuration_eV": 0.65, "starts_tried": 17}, {"distance_Å": 2.2, "screening": 4.25e-05, "electrons": "31 σ, 30 π, 9 δ", "spin": 4, "S²": 6.01, "highest_filled_level_eV": -3.71, "dipole_D": 0.91, "next_configuration_eV": 0.57, "starts_tried": 16}, {"distance_Å": 2.4, "screening": -4.74e-05, "electrons": "31 σ, 30 π, 9 δ", "spin": 4, "S²": 6.01, "highest_filled_level_eV": -3.66, "dipole_D": 0.72, "next_configuration_eV": 0.36, "starts_tried": 23}, {"distance_Å": 2.6, "screening": -8.99e-05, "electrons": "31 σ, 30 π, 9 δ", "spin": 4, "S²": 6.01, "highest_filled_level_eV": -3.61, "dipole_D": 0.69, "next_configuration_eV": 0.23, "starts_tried": 22}]}, "convergence_with_the_basis": [{"distance_Å": 0.45, "r²SCAN_eV": {"double_zeta": 2608.4, "triple_zeta": 2578.2, "quadruple_zeta": 2574.4}, "triple_over_quadruple_in_%": 0.1}, {"distance_Å": 0.8, "r²SCAN_eV": {"double_zeta": 333.6, "triple_zeta": 331.1, "quadruple_zeta": 330.4}, "triple_over_quadruple_in_%": 0.2}, {"distance_Å": 1.3, "r²SCAN_eV": {"double_zeta": 36.44, "triple_zeta": 36.14, "quadruple_zeta": 36.0}, "triple_over_quadruple_in_%": 0.4}, {"distance_Å": 1.8, "r²SCAN_eV": {"double_zeta": 4.86, "triple_zeta": 4.817, "quadruple_zeta": 4.797}, "triple_over_quadruple_in_%": 0.4}], "against_VASP": {"about": "How close VASP's PAW files can come. These are other runs than those above: r²SCAN without spin and with Fermi smearing of 0.3 eV, for the pair and its atoms, so that both codes treat spin and occupations alike. The values are free energies. VASP had its PBE-made files, a cubic box of 11 Å and the stated cutoff. Its error is against PySCF with all electrons, and includes those of its frozen cores, its overlapping spheres, its cutoff and its box, and that of PySCF's basis. The box's reached 3.5% in tests with Cs, at 3 eV. VASP's error is given as a percentage only where the all-electron repulsion is over 3 eV. A null is a run that didn't converge or finish, as VASP's may not where its spheres overlap far.", "values": [{"distance_Å": 0.9, "all_electrons_eV": 202.5, "VASP_eV": {"Zn and Zr_sv at 400 eV": 188.4, "Zn_sv_GW and Zr_sv_GW at 900 eV": 260.0}, "error_in_%": {"Zn and Zr_sv at 400 eV": -7.0, "Zn_sv_GW and Zr_sv_GW at 900 eV": 28.4}}, {"distance_Å": 1.0, "all_electrons_eV": 128.4, "VASP_eV": {"Zn and Zr_sv at 400 eV": 114.8, "Zn_sv_GW and Zr_sv_GW at 900 eV": 152.9}, "error_in_%": {"Zn and Zr_sv at 400 eV": -10.6, "Zn_sv_GW and Zr_sv_GW at 900 eV": 19.1}}, {"distance_Å": 1.1, "all_electrons_eV": 82.87, "VASP_eV": {"Zn and Zr_sv at 400 eV": 73.91, "Zn_sv_GW and Zr_sv_GW at 900 eV": 91.6}, "error_in_%": {"Zn and Zr_sv at 400 eV": -10.8, "Zn_sv_GW and Zr_sv_GW at 900 eV": 10.5}}, {"distance_Å": 1.2, "all_electrons_eV": 53.91, "VASP_eV": {"Zn and Zr_sv at 400 eV": 49.39, "Zn_sv_GW and Zr_sv_GW at 900 eV": 56.62}, "error_in_%": {"Zn and Zr_sv at 400 eV": -8.4, "Zn_sv_GW and Zr_sv_GW at 900 eV": 5.0}}, {"distance_Å": 1.3, "all_electrons_eV": 35.28, "VASP_eV": {"Zn and Zr_sv at 400 eV": 33.69, "Zn_sv_GW and Zr_sv_GW at 900 eV": 36.01}, "error_in_%": {"Zn and Zr_sv at 400 eV": -4.5, "Zn_sv_GW and Zr_sv_GW at 900 eV": 2.1}}, {"distance_Å": 1.4, "all_electrons_eV": 23.24, "VASP_eV": {"Zn and Zr_sv at 400 eV": 23.3, "Zn_sv_GW and Zr_sv_GW at 900 eV": 23.41}, "error_in_%": {"Zn and Zr_sv at 400 eV": 0.2, "Zn_sv_GW and Zr_sv_GW at 900 eV": 0.7}}, {"distance_Å": 1.5, "all_electrons_eV": 15.39, "VASP_eV": {"Zn and Zr_sv at 400 eV": 16.15, "Zn_sv_GW and Zr_sv_GW at 900 eV": 15.45}, "error_in_%": {"Zn and Zr_sv at 400 eV": 4.9, "Zn_sv_GW and Zr_sv_GW at 900 eV": 0.3}}, {"distance_Å": 1.6, "all_electrons_eV": 10.21, "VASP_eV": {"Zn and Zr_sv at 400 eV": 11.03, "Zn_sv_GW and Zr_sv_GW at 900 eV": 10.24}, "error_in_%": {"Zn and Zr_sv at 400 eV": 8.1, "Zn_sv_GW and Zr_sv_GW at 900 eV": 0.4}}, {"distance_Å": 1.8, "all_electrons_eV": 4.328, "VASP_eV": {"Zn and Zr_sv at 400 eV": 4.685, "Zn_sv_GW and Zr_sv_GW at 900 eV": 4.347}, "error_in_%": {"Zn and Zr_sv at 400 eV": 8.3, "Zn_sv_GW and Zr_sv_GW at 900 eV": 0.4}}, {"distance_Å": 2.0, "all_electrons_eV": 1.544, "VASP_eV": {"Zn and Zr_sv at 400 eV": 1.627, "Zn_sv_GW and Zr_sv_GW at 900 eV": 1.553}}, {"distance_Å": 2.2, "all_electrons_eV": 0.236, "VASP_eV": {"Zn and Zr_sv at 400 eV": 0.262, "Zn_sv_GW and Zr_sv_GW at 900 eV": 0.243}}]}, "notes_on_the_results": {"doubts": ["At 1.8, 2 Å a coupled-cluster amplitude is over 0.25, so one determinant describes the pair poorly, and MP2 and CCSD(T) are less sure there."]}, "run_times": ["a free atom's levels in PySCF, in r²SCAN and then Hartree–Fock, to choose its frozen core, 2 runs (1 atoms): 3 to 7 s each on 16 vCPUs (AMD EPYC).", "all-electron runs of a free atom in PySCF: a search of its configurations in r²SCAN, and then LDA, PBE0, ωB97M-V, Hartree–Fock, MP2 and CCSD(T), 2 runs (1 atoms): 11 to 171 s each on 16 vCPUs (AMD EPYC, Intel Xeon).", "all-electron runs of the pair at each distance in PySCF: a search of its configurations in r²SCAN, and then LDA, PBE0, ωB97M-V, Hartree–Fock, MP2 and CCSD(T) (2 atoms): 7,061 s on 32 vCPUs (Intel Xeon).", "a search of the pair's configurations, in all-electron Hartree–Fock in PySCF (2 atoms): 3,301 s on 16 vCPUs (AMD EPYC).", "all-electron runs of a free atom in PySCF, from each high-spin filling of its s and d orbitals: r²SCAN, LDA, PBE0, ωB97M-V, Hartree–Fock, MP2 and CCSD(T) (1 atoms): 260 s on 16 vCPUs (AMD EPYC).", "all-electron r²SCAN single points without spin in PySCF, of the pair and its atoms (2 atoms): 165 s on 16 vCPUs (Intel Xeon)."]}